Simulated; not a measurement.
{"formula": "Cs2NaInBi2", "space_group": "Ibam", "property": "Bader charges", "method": {"name": "r²SCAN+rVV10, with Bader's analysis of the density", "program": "our DFT code", "known_error": "In our tests on over 100 crystals, our DFT code's and VASP's mean charges of an element differed by 0.01 e in the median, and by about 0.3 e at most, in perchlorates, where our DFT code's match a calculation with all the electrons."}, "notes": ["A Bader charge is not an oxidation state: in a salt it's usually smaller, and in an alloy it also counts how the atoms share the space.", "Our own script averages the atoms' charges, and gives any maximum of the density on a bond between two like atoms of a non-metal or metalloid to those atoms.", "The values leave out spin–orbit coupling.", "The remaining notes are on the crystal's structure and ground state.", "The ground state's two gaps alone don't show whether spin–orbit coupling has inverted the bands.", "Without spin–orbit coupling, the gap in r²SCAN+rVV10 of a compound of Pb, Bi or Po can be far wider than the real one, as it is in PbTe and Bi₂Te₃.", "With spin–orbit coupling a gap in r²SCAN+rVV10 is usually too narrow, unless the bands are inverted, so it needn't be nearer the real one than the gap without."], "values": {"mean_charges_e": {"Cs": 0.67, "Na": 0.79, "In": 0.31, "Bi": -1.22}, "mean_basin_volumes_Å3": {"Cs": 44.0, "Na": 11.2, "In": 27.4, "Bi": 57.6}}, "structure": {"cell": {"a": 7.504, "b": 17.389, "c": 7.456}, "sites": [["Cs", "8j", 0.2362, 0.17, 0], ["Na", "4a", 0, 0, 0.25], ["In", "4b", 0.5, 0, 0.25], ["Bi", "8j", 0.2207, 0.4041, 0]], "relaxed_in": "r²SCAN+rVV10", "starting_structure": "a calculated one from the Alexandria database"}, "ground_state": {"method": "r²SCAN+rVV10", "program": "our DFT code", "energy_above_hull_meV_per_atom": 0, "magnetic_order": "none"}, "run_times": {"this_property": ["Our DFT code, r²SCAN+rVV10 single point with Bader charges (12 atoms, 75 k-points): 42 s on 4 vCPUs (AMD EPYC)."]}}